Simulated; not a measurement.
{"formula": "AsTeSe4", "space_group": "C2/m", "property": "orbital make-up of the electronic states", "method": {"name": "r²SCAN+rVV10, with Löwdin's projections of the states", "program": "our DFT code", "known_error": "In our tests on 61 crystals, our DFT code and VASP agreed within 0.05 eV on a centre and 1 point on a share nine times in ten, but another choice of orbitals often changes a share by 10 to 60% of itself, and typically moves a centre by 0.1 eV, or by 0.3 for an early metal's d and 0.7 for a metal's p."}, "notes": ["Our DFT code projects the states on free atoms' orbitals, made orthogonal by Löwdin's method, and our own script averages over energy, so counts and shares are approximate.", "A shell's centre is the mean energy of the middle 80% of its filled states, over all its element's atoms, and its marks are the means around their 10% and 90% points. Its count includes its share of the bonds, so a formally empty shell has one too.", "Energies are from the Fermi level, and states are counted down to −17 eV. A shell may have gaps between its marks, so its centre is a mean and needn't be a level. Weight in a distant band can pull a mark far out, and the centre too.", "Densities of states are of both spins, and are converged to about 5%, except beside narrow peaks and in dips. Those at the Fermi level are averaged over about 0.1 eV, so beside a steep edge they take in its tail.", "The rest of the states lies in shells that aren't named, such as most elements' outer s, or in no orbital, as between the atoms.", "These states are calculated without spin–orbit coupling, which would split Se 4p and Te 5p."], "values": {"filled_shells": {"As 4s": {"electrons_per_atom": 1.9, "centre_eV": -10.44, "lower_mark_eV": -14.7, "upper_mark_eV": -2.4}, "As 4p": {"electrons_per_atom": 2.8, "centre_eV": null, "lower_mark_eV": null, "upper_mark_eV": -2.4}, "Te 5s": {"electrons_per_atom": 1.9, "centre_eV": -11.82, "lower_mark_eV": -15.3, "upper_mark_eV": -3.8}, "Te 5p": {"electrons_per_atom": 3.2, "centre_eV": null, "lower_mark_eV": null, "upper_mark_eV": -2.7}, "Se 4p": {"electrons_per_atom": 4.3, "centre_eV": -2.66, "lower_mark_eV": -6.2, "upper_mark_eV": -0.7}}, "states_at_the_fermi_level_per_eV_per_atom": 0.45, "mean_states_per_eV_per_atom_in_ranges_from_the_fermi_level": {"−1.5 to 0 eV": 0.7, "−0.3 to 0 eV": 0.44, "0 to 0.3 eV": 0.45, "0 to 1.5 eV": 0.12}, "shares_at_the_fermi_level_percent": {"Se 4p": 81, "As 4s": 8, "Te 5s": 6, "Te 5p": 2, "As 4p": 1, "the rest": 2}, "states_at_the_fermi_level_per_eV_per_atom_of_its_element": {"As 4s": 0.21, "As 4p": 0.032, "Te 5s": 0.17, "Te 5p": 0.046, "Se 4p": 0.54}}, "structure": {"cell": {"a": 12.502, "b": 3.756, "c": 6.497, "beta": 99.77}, "sites": [["As", "2a", 0, 0, 0], ["Te", "2d", 0, 0.5, 0.5], ["Se", "4i", 0.1355, 0, 0.3635], ["Se", "4i", 0.369, 0, 0.1107]], "relaxed_in": "r²SCAN+rVV10", "starting_structure": "a calculated one from the Alexandria database"}, "ground_state": {"method": "r²SCAN+rVV10", "program": "our DFT code", "energy_above_hull_meV_per_atom": 70, "magnetic_order": "none"}, "notes_on_the_results": {"notes": ["Part of As 4p lies far down, among the s bands, which pull its lower mark down to −11.9 eV, and can pull its centre too, which comes out at −4.75 eV, so neither is given as a value.", "Part of Te 5p lies far down, among the s bands, which pull its lower mark down to −11.1 eV, and can pull its centre too, which comes out at −5.11 eV, so neither is given as a value.", "Within 1.5 eV of the Fermi level the density of states, per eV and atom and averaged over about 0.1 eV, is highest (1.05) at −1.10 eV. It stays above half of that from −2.83 to −0.63 eV, which reaches beyond those 1.5 eV. Unaveraged, it is under 0.002, as in a gap or a very light band, from about +0.53 to +1.23 eV."]}, "run_times": {"this_property": ["Our DFT code, r²SCAN+rVV10 single point with density of states (6 atoms, 600 k-points, 3,240-point k-mesh for the density of states): 28 s on 16 vCPUs (AMD EPYC)."]}}